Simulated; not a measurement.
{"formula": "MoC", "space_group": "P6_3/mmc", "property": "the elastic constants, and the bulk, shear and Young's moduli", "method": {"name": "small strains, starting from the crystal as relaxed in SCAN", "program": "VASP 6.6.1", "run_in": "SCAN", "as_run": ["VASP strained the relaxed crystal, in SCAN."], "in_general": "The cell is strained slightly along each independent direction, its atoms are relaxed, and the elastic constants are read from the stresses, in the ground state's own method and magnetic order. The moduli are Hill's means for a dense polycrystal at 0 K. They say how a perfect crystal gives at first, and nothing of when it yields or breaks. Our DFT code, VASP or ABINIT gives the forces and stresses, and our own scripts fit the constants to them. Outside our DFT code they also relax the atoms, and they correct VASP's stress for its cutoff."}, "notes": ["VASP strained the relaxed crystal, in SCAN."], "structure": {"cell": {"a": 3.009, "c": 10.592}, "sites": [["Mo", "4f", "1/3", "2/3", 0.6198], ["C", "2a", 0, 0, 0], ["C", "2c", "1/3", "2/3", 0.25]], "relaxed_in": "SCAN", "starting_structure": "a calculated one from the Materials Project"}, "values": {"bulk_modulus_in_GPa": 354, "shear_modulus_in_GPa": 140, "Young's_modulus_in_GPa": 371}, "notes_on_the_results": {"notes": ["Elastic constants in GPa (atoms relaxed under strains of about 2%, x along a and y in the plane of a and b): C₁₁ = 543, C₁₂ = 167, C₁₃ = 325, C₃₃ = 499, C₄₄ = 154.", "A polycrystal, by Hill's mean: bulk modulus 354 GPa, shear modulus 140 GPa, Young's modulus 371 GPa, Poisson's ratio 0.33."]}, "run_times": {"this_calculation": ["The learned potential PET-OMat, finite-difference Hessian to precondition DFT's relaxation, 4 runs (8 atoms): 14 to 15 s each on 4 vCPUs (AMD EPYC), summing to 59 s.", "VASP, SCAN relaxation in a fixed cell for the elastic constants, 2 runs (8 atoms, 3,388 k-points): 6.5 min (3 steps) and 7.1 min (4 steps) on 16 vCPUs (Intel Xeon).", "VASP, SCAN relaxation in a fixed cell for the elastic constants, 2 runs (8 atoms, 3,388 k-points, 6 steps): 26 to 33 min each on 32 vCPUs (AMD EPYC).", "Together these used 35 vCPU-hours."]}}